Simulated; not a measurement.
{"property": "capture of carriers at a defect's level", "host": "zinc-blende GaP", "formula": "GaP", "space_group": "F-43m", "defect": "vanadium (V, which isn't a vacancy) on a site of Ga", "symbol": "V_Ga", "level": "(0/-1)", "series": ["Capture at the levels of V_Ga in zinc-blende GaP", "Capture at the (0/-1) level of V_Ga in zinc-blende GaP, alone and with a neighbouring defect", "Capture at the (0/-1) level of defects on a site of Ga in zinc-blende GaP", "Capture at the (0/-1) level of V on a cation's site, in several hosts"], "method": "Every value is calculated by DFT, and not measured, in our plane-wave PAW DFT code. Each is under its method's name: the screened hybrid HSE06; DD-r²SCAN, which is r²SCAN with a share of 1/ε∞ = 0.107 of unscreened exact exchange; the middle-range hybrid HISS; or plain r²SCAN, whose gap is too narrow. The cell has 216 sites, on r²SCAN's lattice, with one mean-value k-point and smooth cutoffs centred on 360 eV (HSE06 and HISS) and 390 eV (DD-r²SCAN and r²SCAN). Each charge's start came from a search of many sites, shapes and spins in r²SCAN and HSE06. HSE06 relaxed those starts. To find two states that a downhill path joins, one charge's structure is then given the other charge and relaxed. Each method relaxed both states at those spins, and followed each along the line through the minima, with closed shells kept unpolarised. Lower electronic states were searched for at both minima's structures, and not at the other points. The points take a looser SCF tolerance than the default, which moved a test's energy by under 0.2 meV. Where the carrier leaves its orbital on the defect, the difference of the two curves is extended as a straight line. Levels have Kumagai and Oba's correction (Phys. Rev. B 89, 195205), and count from that method's own band edges. The ions beyond the cell are added, as a second vibration that a point charge displaces, to the relaxation energies, Huang–Rhys factors, light, barriers and cross-sections. Cross-sections follow Alkauskas, Yan and Van de Walle (Phys. Rev. B 90, 075202), on each method's anharmonic curves. All take HSE06's electron–phonon coupling with the bands within 26 meV of the edge, uncorrected for the cell's charge, and a point charge's Sommerfeld factor at HSE06's harmonic mean mass. That analysis is by our own code. There is no spin–orbit coupling, dispersion term, vibrational entropy or narrowing of the gap by vibrations.", "lab_check": {"result": "This kind missed most of the marks that were set before it was compared with measurements. Only its levels passed. The figures are HSE06's, mostly for Si, Ge and GaN, and no gate oxide or silicon nitride was checked.", "levels": "Passed in HSE06 and DD-r²SCAN, and missed in the other two. 55 of 57 were found, and missed by 0.13 eV on average (10% of the gap), and by up to 0.67. DD-r²SCAN's missed by 0.13, HISS's by 0.18 and r²SCAN's by 0.28. Differences within a host missed by 0.14 eV, which is 90% of their mean size, though those over 0.2 eV had the right sign in 93% of pairs. The only three in oxides (Ga₂O₃ and ZnO) were all about 0.4 eV too shallow (34 to 71% of their depth). HSE06's gaps of GaN and AlN are 8% too narrow, and the other hybrids' 5 to 16% too wide. Oxides' gaps may be further off.", "relaxation_energies": "Missed. 20 were too large by 0.17 eV on average (53% of the measured mean), as an offset and not a factor, and the other hybrids' were larger still. In GaN about 0.07 eV of that comes from how the measured ones are defined. Changes within a host were good to 28%, and those over 0.1 eV had the right sign in 96% of pairs. Ten phonon energies were 37% too low, largely as they leave out the ions beyond the cell.", "light": "Missed. All 16 energies were too low, by 0.45 eV on average (17%; DD-r²SCAN's missed by 12% and HISS's by 11%) and by up to 1.3 in ZnO, though changes over 0.2 eV within a host all had the right sign. Ten widths in GaN were within 11% on average, but their order was unreliable.", "cross_sections": "Missed badly. 30 of 44 got a value. The 16 that release under three times their relaxation energy were off by a median factor of 10, and by up to 10⁵. The other 14 were off by a median factor of about 6,000, and by up to 10¹⁰ or more, nearly all too low, as were all 7 at attractive centres.", "barriers": "Missed. The cross-sections' own had a value for only 11, which missed by 0.02 eV on average, or as much as their size. Of the 16 classical barriers on the curves, 8 were under 0.1 eV, and the rest were 0.12 to 2.3 eV. So a high barrier or a small cross-section here doesn't show that the real capture is slow."}, "known_error": "A random sample, of 69 levels of 25 defects, was repeated in HSE06 in a cell about twice as large, at one k-point. In gaps over 2 eV the levels moved by 0.3% of the gap on average, the relaxation energies by 1.5% of their mean and the barriers by 5% of theirs. In narrower gaps those were 1.3%, 7% and 27%, the last mostly in a few cases. Cross-sections typically moved under twofold, but at worst by over 10⁵ (in Ge). By the later, fuller set of those repeats, about one in nine distances between the minima, and one in seven Huang–Rhys factors, moved by 10% or more. Searching 26 crossings in all coordinates changed their barriers by about 20% of their mean, and lowered 5 by over 0.1 eV. In a small cell, VASP's HSE06 repeated 172 sums of the two relaxation energies to 0.3% of their mean in the wider gaps, and to 0.5% in the narrower. In one more it ended in another electronic state, and was 55% higher. A barrier that rests on an extended curve is rough. Searching 47 defects again, with three times the random moves, found a state that was over 0.1 eV lower at 5 of their 154 stable charges (3%), all in oxides.", "definitions": "Q is the mass-weighted distance along the straight line from the higher charge's minimum (x = 0) to the lower's (x = 1). A charge's relaxation energy is its energy at the other's structure above its own minimum. Its phonon energy is from the cell's curvature along Q about that minimum, and its Huang–Rhys factor counts the phonons in its relaxation. A barrier on the curves is the least classical energy at which the two states meet, with the carrier at its band's edge. Tunnelling or a crossing off the line can make a real activation energy far lower, and a repulsive centre's field adds to it. Marcus's is (released − λ)²/4λ, for the mean relaxation energy λ, where the two are within twofold. A capture is inverted if it releases more than the final charge's relaxation energy. Light's energies are vertical ones, between the level and that band's edge. They're given where they lie in the gap and both charges keep the carrier on the defect, and don't show that it glows. A width is at half height, for a Gaussian. It takes one vibration along the line for all those in the cell, and so is narrower than they would give wherever soft and stiff ones both take part. A cross-section is for direct capture by many phonons alone, into one final structure, and is the coefficient over √(3kT/m), with the density-of-states mass. It leaves out capture through excited or hydrogen-like states, other vibrations, Auger capture and light, so a real one can be far larger. The carrier is taken to be in its band, though many oxides trap holes by themselves. A host's atom between the sites, with an empty site beside it, has sometimes just swung aside by about 1 Å, with its bonds whole. A small v is a vacancy.", "notes_with_values_in_HSE06_unless_they_name_another_method": ["Some of these results are doubtful; see the notes after them."], "band_gap_eV": {"HSE06": 2.26, "DD-r²SCAN": 2.35, "HISS": 2.54, "r²SCAN": 1.85}, "level_above_valence_band_eV": {"HSE06": 1.6, "DD-r²SCAN": 1.64, "HISS": 1.64, "r²SCAN": 1.44}, "distance_between_the_minima_u½Å": {"HSE06": 2.05, "DD-r²SCAN": 2.01, "HISS": 1.88, "r²SCAN": 1.97}, "longest_move_of_an_atom_Å": {"HSE06": 0.18, "DD-r²SCAN": 0.18, "HISS": 0.18, "r²SCAN": 0.17}, "part_of_each_relaxation_energy_from_ions_beyond_the_cell_eV": 0.02, "states": [{"charge": 0, "net_spin_μB": 2, "structure_in_HSE06": "One V lies on a 4-fold site of Ga, with 4 P at 2.38 Å.", "relaxation_energy_eV": {"HSE06": 0.2, "DD-r²SCAN": 0.2, "HISS": 0.22, "r²SCAN": 0.17}, "phonon_energy_meV": {"HSE06": 19, "DD-r²SCAN": 19, "HISS": 21, "r²SCAN": 18}, "Huang_Rhys_factor": {"HSE06": 9.8, "DD-r²SCAN": 9.7, "HISS": 9.5, "r²SCAN": 8.9}}, {"charge": -1, "net_spin_μB": 3, "structure_in_HSE06": "One V lies on a 4-fold site of Ga, with 4 P at 2.41 Å.", "relaxation_energy_eV": {"HSE06": 0.18, "DD-r²SCAN": 0.18, "HISS": 0.21, "r²SCAN": 0.16}, "phonon_energy_meV": {"HSE06": 18, "DD-r²SCAN": 18, "HISS": 21, "r²SCAN": 18}, "Huang_Rhys_factor": {"HSE06": 9.3, "DD-r²SCAN": 9.2, "HISS": 9.3, "r²SCAN": 8.4}}], "electron_capture": {"reaction": "V_Ga(0) + e⁻ → V_Ga(-1)", "centre": "neutral", "energy_released_eV": {"HSE06": 0.65, "DD-r²SCAN": 0.71, "HISS": 0.91, "r²SCAN": 0.4}, "barrier_rests_on_an_extended_curve_in": "HSE06, DD-r²SCAN, HISS and r²SCAN", "Marcus's_barrier_eV": {"HSE06": 0.28, "DD-r²SCAN": 0.36, "HISS": 0.57, "r²SCAN": 0.08}, "emitted_light_eV": {"HSE06": 0.47, "DD-r²SCAN": 0.53, "HISS": 0.7, "r²SCAN": 0.24}, "its_width_at_0_K_eV": {"HSE06": 0.15, "DD-r²SCAN": 0.15, "HISS": 0.16, "r²SCAN": 0.14}, "absorbed_light_that_frees_the_carrier_eV": {"HSE06": 0.85, "DD-r²SCAN": 0.91, "HISS": 1.12, "r²SCAN": 0.58}, "doubts_on_the_cross_section": "In HSE06 the capture releases over three times its relaxation energy, where one vibration gives far too little, and other routes usually take over.", "direct_multiphonon_cross_section_at_300_K_cm²": {"HSE06": 1.7e-18, "DD-r²SCAN": 2.6e-19, "HISS": 4.4e-22, "r²SCAN": 6.2e-16}, "its_range_among_the_hybrids_in_decades": 3.6, "in_HSE06": {"coupling_eV_per_u½Å": 0.013, "coupling_taken_at": "V_Ga(-1)", "Sommerfeld_factor_at_300_K": 1.0, "coefficient_at_300_K_cm³_per_s": 3.2e-11, "cross_section_cm²": {"150 K": 7.4e-20, "450 K": 1.3e-17}, "its_activation_energy_near_300_K_eV": 0.13}}, "hole_capture": {"reaction": "V_Ga(-1) + h⁺ → V_Ga(0)", "centre": "attractive", "energy_released_eV": {"HSE06": 1.6, "DD-r²SCAN": 1.64, "HISS": 1.64, "r²SCAN": 1.44}, "barrier_rests_on_an_extended_curve_in": "DD-r²SCAN, HISS and r²SCAN", "barrier_on_the_curves_eV": {"HSE06": "over 2.5", "DD-r²SCAN": "over 2.5"}, "Marcus's_barrier_eV": {"HSE06": "over 2.5", "DD-r²SCAN": "over 2.5", "HISS": 2.4, "r²SCAN": 2.42}, "emitted_light_eV": {"HSE06": 1.41, "DD-r²SCAN": 1.45, "HISS": 1.42, "r²SCAN": 1.27}, "its_width_at_0_K_eV": {"HSE06": 0.16, "DD-r²SCAN": 0.16, "HISS": 0.17, "r²SCAN": 0.15}, "absorbed_light_that_frees_the_carrier_eV": {"HSE06": 1.79, "DD-r²SCAN": 1.83, "HISS": 1.84, "r²SCAN": 1.61}, "doubts_on_the_cross_section": "In HSE06 the capture releases over three times its relaxation energy, where one vibration gives far too little, and other routes usually take over. An attractive centre often captures much faster through its hydrogen-like states.", "direct_multiphonon_cross_section_at_300_K_cm²": {"HSE06": "under 1e-24", "DD-r²SCAN": "under 1e-24", "HISS": "under 1e-24", "r²SCAN": "under 1e-24"}, "in_HSE06": {"coupling_eV_per_u½Å": 0.0066, "coupling_taken_at": "V_Ga(0)", "Sommerfeld_factor_at_300_K": 6.8}}, "agreement_between_methods": {"the_level_lies": {"in the gap's upper half": "HSE06, DD-r²SCAN, HISS and r²SCAN"}, "the_lower_barrier_on_the_curves_is": {"the electron's": "HSE06, DD-r²SCAN, HISS and r²SCAN"}, "the_electron's_capture_is": {"inverted": "HSE06, DD-r²SCAN, HISS and r²SCAN"}, "the_hole's_capture_is": {"inverted": "HSE06, DD-r²SCAN, HISS and r²SCAN"}, "range_of_λ_among_the_hybrids_as_percent_of_its_mean": 11}, "atoms_in_HSE06": {"orbital_that_takes_the_carrier": "By Löwdin's projections at x = 0.5 and one k-point, which can make like atoms differ, it has 62% on V1 (mostly d) and 11% on P4 (mostly p), and 3% on the half of the atoms that is furthest from the defect.", "bonds_and_near_distances_that_change_most_Å_from_0_to_-1": ["Ga2–P2 2.364 → 2.326", "Ga3–P1 2.364 → 2.326", "Ga1–P3 2.364 → 2.326", "P1–V1 2.377 → 2.413", "Ga5–P4 2.363 → 2.328", "P3–V1 2.378 → 2.414"], "columns": "atom | place at x = 0, in Å from the defect's middle | move to x = 1, in Å | moments at x = 0 and 1, in μB | Bader charges likewise", "nearest_atoms": ["V1 | 0.00 0.00 0.00 | -0.09 0.09 -0.09 | 1.93 2.50 | 1.35 1.19", "P1 | -1.38 -1.37 1.37 | 0.04 0.00 0.00 | 0.00 0.05 | -1.06 -1.05", "P2 | 1.37 1.38 1.37 | 0.00 -0.04 0.00 | 0.00 0.05 | -1.06 -1.05", "P3 | 1.37 -1.37 -1.38 | 0.00 0.00 0.04 | 0.00 0.05 | -1.06 -1.05", "P4 | -1.37 1.37 -1.37 | -0.10 0.10 -0.10 | 0.00 0.04 | -1.06 -1.13", "Ga1 | 2.73 -2.73 0.00 | 0.00 0.00 -0.01 | 0.01 0.03 | 0.96 0.96", "Ga2 | 2.73 0.00 2.73 | 0.00 0.01 0.00 | 0.01 0.03 | 0.96 0.96", "Ga3 | 0.00 -2.73 2.73 | -0.01 0.00 0.00 | 0.01 0.03 | 0.96 0.96", "Ga4 | -2.74 -2.73 -0.01 | 0.03 0.02 0.03 | 0.01 0.01 | 0.96 0.96", "Ga5 | 0.00 2.74 -2.74 | -0.01 0.02 -0.02 | 0.01 0.01 | 0.96 0.97"]}, "curves_in_HSE06": {"columns": "x | Q in u½Å | the cell's energy in eV above its own minimum, of V_Ga(0) | of V_Ga(-1). Brackets mark a point that the curve leaves out, as one charge's electrons are changing their state there or before it, and a dash one that wasn't obtained.", "points": ["-3.98 | -8.14 | 2.582 | –", "-2.89 | -5.91 | 1.392 | –", "-1.88 | -3.84 | 0.595 | –", "-0.90 | -1.84 | 0.138 | (0.419)", "0.00 | 0.00 | 0.000 | 0.160", "0.25 | 0.51 | 0.011 | 0.091", "0.50 | 1.02 | 0.043 | 0.041", "0.75 | 1.53 | 0.098 | 0.010", "1.00 | 2.05 | 0.173 | 0.000", "1.93 | 3.94 | 0.643 | 0.143", "2.89 | 5.92 | 1.440 | 0.601", "3.89 | 7.96 | 2.565 | 1.394", "4.96 | 10.15 | 4.072 | 2.587"]}, "host_crystal": {"primitive_cell_Å": ["2.7260 -2.7260 0.0000", "-2.7260 0.0000 -2.7260", "2.7260 2.7260 0.0000"], "supercell_matrix": [[-3, -6, -3], [-3, 0, 3], [-3, 0, -3]], "nearest_image_Å": 16.4, "means_over_directions_in_r²SCAN": {"optical_permittivity": 9.38, "static_permittivity": 11.4, "mean_longitudinal_optical_phonon_meV": 49}, "masses_of_one_band_and_valley_in_HSE06": {"electron": {"density_of_states": 0.38, "harmonic_mean": 0.3}, "hole": {"density_of_states": 0.66, "harmonic_mean": 0.23}}}, "notes_on_the_results": {"notes_with_values_in_HSE06_unless_they_name_another_method": ["In this host bonds that should be equal can come out slightly unequal. "]}, "run_times": ["HSE06 relaxation and search for lower electronic states in our DFT code, 3 runs (216 atoms): 37 to 90 s each on one H100.", "HSE06 in our DFT code: both charges' relaxations, the points of both curves, and the searches for lower electronic states (216 atoms): 587 s on one H100.", "HSE06 relaxation of the perfect supercell, and band edges in the primitive cell, in our DFT code (216 atoms): 11 s on one H200.", "HSE06 electron–phonon couplings with the band edges in our DFT code (216 atoms): 471 s on one H100.", "DD-r²SCAN in our DFT code: both charges' relaxations, the points of both curves, and the searches for lower electronic states (216 atoms): 570 s on one H100.", "DD-r²SCAN relaxation of the perfect supercell, and band edges in the primitive cell, in our DFT code (216 atoms): 14 s on one H100.", "HISS in our DFT code: both charges' relaxations, the points of both curves, and the searches for lower electronic states (216 atoms): 740 s on one H100.", "HISS relaxation of the perfect supercell, and band edges in the primitive cell, in our DFT code (216 atoms): 25 s on one H200.", "r²SCAN in our DFT code: both charges' relaxations, the points of both curves, and the searches for lower electronic states (216 atoms): 3,610 s on 32 vCPUs (AMD EPYC 9755).", "r²SCAN relaxation of the perfect supercell, and band edges in the primitive cell, in our DFT code (216 atoms): 40 s on 32 vCPUs (AMD EPYC 9755)."]}